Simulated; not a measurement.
{"film": "Al3Ti", "face": "Al₃Ti(110)", "precursor": "Ti(CH3CH(CH3)O)4", "co_reactants": ["Al(CH3CH(CH2)CH3)3"], "abbreviations": {"CH3CH(CH2)CH3": "isobutyl, C4H9"}, "about": "A calculated cycle of thermal atomic layer deposition (ALD), in growth on one face of the film itself, so it says nothing of nucleation on another material. Its values are calculated, and use a measurement only where they say so. The precursor and the process may never have been tried, and volatility wasn't calculated. * marks an adsorbed species, (g) a gas and (s) a solid. Formulas show which atoms are joined, and no multiple bonds.", "caveat": "In rev-vdW-DF2's tests of this slab with Cl, CO and an adatom, a finer k-mesh than the energies' moved an energy of adsorption by up to 0.03 eV (1.9%), a wider cell (where the site was the same) by 0.007 eV (0.5%), and more held layers by 0.07 eV (4.5%), where the percentages are of those energies' mean size.", "series": ["Thermal ALD on Al₃Ti(110) with Al(CH3CH(CH2)CH3)3, in which the metal's precursor changes", "Thermal ALD on Al₃Ti(110) from Ti(CH3CH(CH3)O)4, in which the co-reactant changes", "Thermal ALD from Ti(CH3CH(CH3)O)4 and Al(CH3CH(CH2)CH3)3, in which the film or its face changes"], "conditions": "Ti(CH3CH(CH3)O)4 at 10 Pa for 2 s, then Al(CH3CH(CH2)CH3)3 at 100 Pa for 10 s, each followed by 5 s in vacuum.", "method": {"slab": "The slab was cut from the crystal at rev-vdW-DF2's lattice (a = 3.833, c = 8.610 Å), and is 8.1 Å thick, with its lowest 57% of atoms held and Al outermost. In rev-vdW-DF2 it had the lowest surface energy of 23 endings of 9 low-index faces that aren't polar, each in its smallest cell, at chemical potentials midway between those of the film's equilibria with its two neighbouring solids.", "dft": "Plane-wave PAW DFT in our DFT code. Each adsorbed fragment and each step was calculated alone on a slab about 11 to 14 Å wide. Learned potentials proposed poses and paths, and rev-vdW-DF2 gave the structures and the adsorbates' harmonic vibrations. r²SCAN+rVV10, optB88-vdW and RPBE are single points on those. optB88-vdW is close kin to rev-vdW-DF2, so their agreement shows little. RPBE has no dispersion, and can leave a molecule unbound on those structures, which acts as a false barrier to its landing, so its kinetics means little for bulky precursors.", "network": "The steps were listed by rule: the loss of each ligand, the scissions of small fragments, chosen transfers of H and of ligands, and the ways to volatile products. A step outside that list may be faster. A metal complex or silane that any of our cycles doses is taken only in the pose in which it lands, even where a step makes it on the face. Some have a form that is lower by 0.2 to about 2 eV, so such a step can be far too slow. A larger ligand breaks down only by the one or two routes that a rough search with the learned potential PET-MAD found easiest, and takes H in one order. That choice matters: for one Ru precursor, adding other cycles' carbon fragments cut the growth 7 to 600 times, and the precursor's own deposition thousands of times. The co-reactant by itself runs on all this cycle's steps, which depend on the precursor's ligands, so its own deposit, and whether growth counts as self-limited, can differ greatly between cycles on one face.", "rates": "Harmonic transition-state theory, on the adsorbates' own modes less a saddle's lowest, with those under 50 cm⁻¹ raised to that, and ideal gases with their full entropy. There's no tunnelling, and equivalent paths count once. Diffusion and a molecule's landing in its adsorbed state are assumed to have no barrier. An atom joins or leaves a solid, with no barrier, as a bare adatom. On a flat face a lone one usually lies well above the solid, so the last ligand may leave more easily at a real step or island. A metal atom can also do so with one of the face's O, as at a kink, and in a further run with one halogen. Either can give etching, which may or may not be real. Where DFT's layers of a compound film's own elements, or of Al or Zn, gather into islands, atoms also pass straight between those and the solids, which can speed etching as well as growth, though a step's values are a lone adatom's. Other atoms first have to leave theirs.", "simulation": "Our own mean-field rate equations, with 15 sites a nm² and nothing fitted to measurements, ran from the clean face for up to 100 cycles. Residues can go on building up for thousands, so even a growth that isn't marked as still changing may later fall, or stop. By-products never return, one with a metal, Si or B but no C or H leaves no faster than its vapour pressure in that functional allows (where it isn't also a reactant, and the calculated solids and 100 Pa of O2 can make it up; RPBE's is often many powers of ten above the others', and can give false etching), and the face keeps its structure. In a cycle, residues stay on top and block the face, and a solid that their chemical potentials favour is only noted. The precursor was also run by itself, on the steps that all its cycles on this face share, and once more with its metal's carbides, nitrides, oxides and phosphides free to grow and one atomic layer of the film within reach. Any carbon of its own can also become graphite, with no barrier, in a third such run, and in no other. In those three its own O, and its N except on a nitride, are crowded as its other fragments are. No other solid has a surface of its own, so the model can miss the growth of an oxide that ends a real window. The cycles ended sooner only where they repeated exactly, or were very slow to integrate. Any others are marked as still changing if their deposit varied by over 5% plus 0.005 atoms a nm² in the last 30, unless they swing. A swing's mean can depend on the time steps. The metal and each calculated compound of the film's two elements can grow, with no barrier to nucleation or to mixing, though a bare metal atom reaches a compound only through its pure solid, and one atomic layer of the earlier film can react in each cycle, or in the whole of a reactant's run by itself. Many windows rest on that depth. Bare foreign adatoms that are under 1e-20 a site name no solid, unless the face also holds islands of them, or bare carbon chains.", "crowding": "A fragment's binding weakens as in DFT's layers of it, or of one with the same two or more atoms other than H, and steeply beyond the densest, which a small cell can make too sharp for a large ligand. Any other, and NH3, is raised by the layer's spreading pressure times its van der Waals footprint, and if it's volatile by at most its binding. Any attraction in DFT's layers is left out, unless single atoms gather into islands. A gas with a calculated vapour pressure counts as volatile above 1e-4 Pa, a sharp switch that can itself start or stop the growth. Only this cycle's own layers lend their curves, so another cycle on this face may crowd the same fragment differently. A molecule that may lie on top of the layer takes almost no room, so one that evaporates slowly can pile up past a layer. A metal complex's saddle is raised as its reactants are, and any other by the mean of its two sides. There are no hydrogen bonds between unlike species, so NH3 and H2O are hindered too much. In 5678 of our rev-vdW-DF2 calculations of a fragment or a saddle in a layer of another, made after this rule was chosen, the mean rise was 0.52 eV, and 0.80 eV by this rule, whose mean error was 0.50 eV (77% of the rises' mean size). 40% of those layers were of O, CO, Cl or F, and 75% on pure metals. A full layer can jam, since a step's products need their whole size in it, which can give a false lack of growth. Growth can be very sensitive to those sizes: making one residue 7% smaller cut one cycle's a hundredfold, and giving fragments that differ only in H their own sizes, in place of one, moved some onsets by over 200 K, in several functionals alike. The model also assumes that H crowds only H, that bare metal atoms crowd only each other, that a co-reactant's own O, N, halogen, Si, B, Al or Zn species crowd only each other (but for O beside a halide or oxide precursor), and that all the rest crowd each other. In DFT's layers those groups do crowd each other. The assumption stands in for a real layer's defects and for reactions on top of it, so the groups' amounts can add up to more than a real face holds. One further run has a single group. Where a layer was calculated in two cells, and its lone fragment binds more strongly in the wider one than in the narrower, that gain is left out, as is any smaller repulsion."}, "checks_against_measurements": ["This model missed our pass mark against published processes (70% of each outcome right, and temperatures within 50 K, better than guessing their median and 75% in order). So did an earlier version, whose cases guided its changes. It ran at its own doses, on flat faces, and is fitted to no case, but wasn't built blind to any. Growth counted, self-limited or not, at any temperature that the paper tried, unless one foreign solid stayed favoured. The figures are rev-vdW-DF2's. Its new cases are too few for a pass. Of 6 processes that grew the metal, it grew it in 3, but all of those are just old cases with one more dose. In 6 that grew an oxide or a nitride, it grew no metal, but nothing else either. For 7 precursors, its temperatures of decomposition were a mean 219 K from the published ones (42% of the absolute temperature; +162 K with its sign), or 120 K (23%; +40 K) if their carbon can become graphite, against 85 K for guessing their median. Many of the published ones are only upper bounds, and one is disputed. On the old cases, which are no test of the changes, it grew the metal in 19 of the 24 that did (RPBE in 4, and rev-vdW-DF2 in 2 if every adsorbate crowds every other), and wrongly in 3 of the 11 that didn't. It was off by 78 K (16%; +58 K) in 18 lowest reported temperatures of growth, against 47 K for guessing, and by 267 K (50%; +255 K) in 8 of decomposition, or 126 K (24%; +37 K) with graphite, against 86 K. Temperatures outside 50 to 650 °C count as those ends, and without graphite 9 of the 15 precursors didn't decompose below 650 °C. Most of the processes that grew the metal burn the ligands of Ru, Rh or Ir, and none confirms the model's growth from a chloride, or of a silicide or an aluminide.", "Against the tabulated enthalpies of 26 whole reactions of 12 precursors (halides, carbonyls and RuO₄), for each molecule of precursor, the mean absolute error was 1.57 eV (47% of the mean size) in rev-vdW-DF2, 1.59 (47%) in r²SCAN+rVV10, 1.94 (57%) in optB88-vdW and 1.76 (52%) in RPBE. Every one was too far uphill in every method, so the methods' spread doesn't show this error. VASP repeated three of them in all but RPBE, and was a further 0.05 to 0.36 eV uphill (2% to 13% of the error). In rev-vdW-DF2, 93 differences between them of over 0.3 eV (5.1 on average) were 15% off, and 95% had the right sign. So rev-vdW-DF2 missed our pass mark (0.5 eV and 15%). For 3 that burn two precursors' ligands, the mean absolute error was 5.53 eV (8.9% of the mean size) in rev-vdW-DF2, 4.46 (7.1%) in r²SCAN+rVV10, 5.67 (9.1%) in optB88-vdW and 4.88 (7.8%) in RPBE. So rev-vdW-DF2 missed our pass mark (the same).", "Against 15 barriers of small molecules on Ru, Rh, Ir and NiAl, derived from measurements (three are those of functionals that match molecular beams, one of them RPBE), the mean absolute error was 0.41 eV (46% of the mean size) in rev-vdW-DF2, 0.50 (55%) in r²SCAN+rVV10, 0.35 (39%) in optB88-vdW and 0.16 (18%) in RPBE. On average rev-vdW-DF2 put the 7 from the gas 0.56 eV (77%) too low, the 5 splittings on the surface 0.29 eV (31%) too low and the 3 recombinations 0.28 eV (22%) too high. In rev-vdW-DF2, 29 differences between them of over 0.2 eV (0.87 on average) were 58% off, and 86% had the right sign. So rev-vdW-DF2 missed our pass mark (0.2 eV and 25%, with differences under 50% off and 85% right in sign). RPBE met it. Trends between faces are barely tested. No measured case had a halogen, a precursor or a large ligand, or was on Mo or a silicide.", "Against 9 binding energies of H, O and small molecules on Ru, Rh and Ir, derived from measurements, the mean absolute error was 0.33 eV (29% of the mean size) in rev-vdW-DF2, 0.49 (43%) in r²SCAN+rVV10, 0.33 (29%) in optB88-vdW and 0.29 (25%) in RPBE. In rev-vdW-DF2, all of them were too strong. RPBE's error is mostly that of NH₃ and two alkanes, which it binds too weakly or not at all. In rev-vdW-DF2, 7 differences between them of over 0.2 eV (0.61 on average) were 25% off, and 100% had the right sign. So rev-vdW-DF2 missed our pass mark (0.2 eV and 25%, with differences under 50% off and 85% right in sign). Trends between faces are barely tested. No measured case had a halogen, a precursor or a large ligand, or was on Mo or a compound."], "this_network": {"fragments": 68, "steps": {"with a saddle": 97, "with no saddle on their lowest proposed path": 2, "with an estimated top": 1, "dropped, since a fragment of theirs falls apart by itself": 1}, "layers": 14}, "how_steps_are_given": "Each functional's list is the reaction energy and the barrier (electronic, in eV), and log10 of the rate constant per second at 200, 300 and 400 °C. All are for the bare face, and count from reactants that lie apart, so crowding changes them. A rate is the constant times each reactant's coverage, and a landing's is for one site at its dose's pressure. The bonds and the prefactor are rev-vdW-DF2's, and the prefactor goes with the electronic barrier at 300 °C. The lists of fastest steps rank only scissions, chosen transfers and desorption, and not additions or most other reverse steps, which may be faster.", "cycle": {"simulation": "rev-vdW-DF2's at 400 °C", "outcome": "the cycles deposit an excess of the co-reactant's metal, with solid Al2O3 favoured; the co-reactant by itself, from the clean face, goes on depositing its own metal", "route": "A closed route for one unit of film, which doesn't run at any useful rate. It's pieced together from the commonest steps in any of that simulation's cycles, with a preference for taking up a co-reactant and for ordinary by-products.", "net": {"reaction": "Ti(CH3CH(CH3)O)4(g) + 3 Al(CH3CH(CH2)CH3)3(g) → Al3Ti(s) + 9 CH3C(CH2)CH3(g) + 4 CH3C(CH3)O(g) + 13/2 H2(g)", "electronic energy, and free energy at 200, 300 and 400 °C with each gas at 1 bar, in eV": {"rev-vdW-DF2": [11.85, -1.18, -3.48, -5.78], "r²SCAN+rVV10": [13.1, 0.07, -2.23, -4.53], "optB88-vdW": [12.51, -0.51, -2.81, -5.12], "RPBE": [8.52, -4.5, -6.8, -9.1]}, "agreement": "The functionals agree on the sign at 300 °C, where they differ by up to 4.57 eV, or 119% of its mean size.", "by_other_methods": {"about": "Enthalpy at 298 K, partly from measurement. The gases and the solid's free atoms are in each method, in Gaussians, with rev-vdW-DF2's vibrations. The atoms condense by their elements' measured enthalpies of sublimation (CRC Handbook, 2000), and a compound forms from its elements in rev-vdW-DF2. It has no spin–orbit coupling, whose lowering of a heavy atom would put deposition further downhill. No rate or simulation uses it. Against the tabulated enthalpies of 12 reductions of gaseous halides and oxides by H₂, the mean absolute error was 0.46 eV (20% of the mean size) in ωB97M-V, 0.55 (23%) in ωB97M(2) and 0.35 (15%) in CCSD(T). So ωB97M-V missed our pass mark (0.5 eV and 15%). On the 26 reactions by which the slabs' methods were checked, the mean absolute error was 0.72 eV (21% of the mean size) in ωB97M-V, 0.85 (25%) in ωB97M(2) and 0.32 (9.4%) in CCSD(T). On the 3 that burn ligands, the mean absolute error was 1.68 eV (2.7% of the mean size) in ωB97M-V, 1.68 (2.7%) in ωB97M(2) and 0.32 (2.1%) in CCSD(T) (on the 1 that gave a value). No scored case had Rh or Ir.", "enthalpy_at_25_°C_eV": {"ωB97M-V": 10.7, "ωB97M(2)": 11.01}}}, "doses": [{"dose": "Ti(CH3CH(CH3)O)4", "sum": "Ti(CH3CH(CH3)O)4(g) + 3 Al* → Al3Ti(s) + 4 CH3C(CH3)O(g) + 2 H2(g)", "steps": [{"step": "Ti(CH3CH(CH3)O)4(g) → Ti(CH3CH(CH3)O)4*", "rev-vdW-DF2": [-3.21, 0.0, 3.7, 3.6, 3.6], "r²SCAN+rVV10": [-3.49, 0.0, 3.7, 3.6, 3.6], "optB88-vdW": [-3.47, 0.0, 3.7, 3.6, 3.6], "RPBE": [-0.32, 0.0, -4.0, -4.4, -4.6]}, {"step": "Ti(CH3CH(CH3)O)4* → Ti(CH3CH(CH3)O)3* + CH3CH(CH3)O*", "rev-vdW-DF2": [0.15, 0.76, 5.6, 7.0, 8.0], "r²SCAN+rVV10": [0.19, 0.86, 4.6, 6.2, 7.3], "optB88-vdW": [0.25, 0.78, 5.5, 6.9, 7.9], "RPBE": [-0.54, 0.6, 7.4, 8.5, 9.3], "bonds_at_the_saddle": "Ti–O 2.98 Å", "log10_prefactor": 13.8}, {"step": "Ti(CH3CH(CH3)O)3* → Ti(CH3CH(CH3)O)2* + CH3CH(CH3)O*", "rev-vdW-DF2": [0.5, 0.96, 2.1, 3.9, 5.1], "r²SCAN+rVV10": [0.41, 0.92, 2.5, 4.2, 5.4], "optB88-vdW": [0.51, 0.93, 2.5, 4.2, 5.4], "RPBE": [0.39, 1.03, 1.4, 3.2, 4.6], "bonds_at_the_saddle": "Ti–O 2.87 Å", "log10_prefactor": 12.3}, {"step": "Ti(CH3CH(CH3)O)2* → Ti(CH3CH(CH3)O)(CH3C(CH3)O)* + H*", "times": "4", "rev-vdW-DF2": [0.65, 0.89, 4.0, 5.4, 6.4], "r²SCAN+rVV10": [0.74, 1.04, 2.5, 4.2, 5.3], "optB88-vdW": [0.65, 0.94, 3.5, 5.0, 6.1], "RPBE": [0.9, 1.07, 2.1, 3.8, 5.1], "bonds_at_the_saddle": "C–H 1.59 Å", "log10_prefactor": 13.3}, {"step": "Ti(CH3CH(CH3)O)(CH3C(CH3)O)* → Ti(CH3CH(CH3)O)* + CH3C(CH3)O*", "times": "4", "rev-vdW-DF2": [1.06, 1.35, -1.7, 0.9, 2.6], "r²SCAN+rVV10": [1.04, 1.37, -1.8, 0.7, 2.5], "optB88-vdW": [1.07, 1.34, -1.5, 1.0, 2.7], "RPBE": [0.85, 1.27, -0.8, 1.6, 3.3], "bonds_at_the_saddle": "Ti–O 3.87 Å", "log10_prefactor": 12.7}, {"step": "Ti(CH3CH(CH3)O)* → Ti* + CH3CH(CH3)O*", "rev-vdW-DF2": [0.66, 0.97, 2.2, 4.0, 5.2], "r²SCAN+rVV10": [0.7, 1.07, 1.2, 3.1, 4.5], "optB88-vdW": [0.62, 0.93, 2.6, 4.3, 5.5], "RPBE": [0.97, 1.31, -1.4, 1.0, 2.7], "bonds_at_the_saddle": "Ti–O 2.79 Å", "log10_prefactor": 12.5}, {"step": "Ti(CH3CH(CH3)O)* + CH3CH(CH3)O* → Ti(CH3CH(CH3)O)2*", "times": "3", "rev-vdW-DF2": [-0.76, 0.37, 8.7, 9.3, 9.8], "r²SCAN+rVV10": [-0.72, 0.48, 7.5, 8.4, 9.0], "optB88-vdW": [-0.8, 0.34, 9.0, 9.6, 10.0], "RPBE": [-0.4, 0.62, 6.1, 7.2, 8.0], "bonds_at_the_saddle": "Ti–O 3.01 Å", "log10_prefactor": 12.6}, {"step": "CH3C(CH3)O* → CH3C(CH3)O(g)", "times": "4", "rev-vdW-DF2": [1.19, 1.19, 6.3, 8.4, 9.9], "r²SCAN+rVV10": [1.22, 1.22, 6.0, 8.2, 9.7], "optB88-vdW": [1.33, 1.33, 4.9, 7.3, 8.9], "RPBE": [0.09, 0.09, 13.0, 13.1, 13.1], "log10_prefactor": 18.9}, {"step": "2 H* → H2*", "times": "2", "note": "Its top is the highest of several saddles.", "rev-vdW-DF2": [0.25, 0.7, 6.2, 7.6, 8.6], "r²SCAN+rVV10": [0.32, 0.78, 5.4, 7.0, 8.1], "optB88-vdW": [0.21, 0.68, 6.4, 7.8, 8.8], "RPBE": [-0.02, 0.54, 7.9, 9.1, 9.9], "bonds_at_the_saddle": "H–H 0.78 Å", "log10_prefactor": 13.8}, {"step": "H2* → H2(g)", "times": "2", "rev-vdW-DF2": [0.05, 0.05, 11.3, 11.2, 11.1], "r²SCAN+rVV10": [0.05, 0.05, 11.3, 11.2, 11.2], "optB88-vdW": [0.06, 0.06, 11.1, 11.1, 11.0], "RPBE": [-0.01, 0.0, 11.9, 11.8, 11.6], "log10_prefactor": 11.7}, {"step": "Ti* → Ti(s)", "reaction_energy_eV": {"rev-vdW-DF2": -0.8, "r²SCAN+rVV10": -0.58, "optB88-vdW": -0.79, "RPBE": -0.67}}, {"step": "Ti(s) + Al* → TiAl(s)", "reaction_energy_eV": {"rev-vdW-DF2": -0.86, "r²SCAN+rVV10": -0.98, "optB88-vdW": -0.83, "RPBE": -0.83}}, {"step": "1/2 TiAl(s) + Al* → 1/2 Al3Ti(s)", "times": "2", "reaction_energy_eV": {"rev-vdW-DF2": -0.42, "r²SCAN+rVV10": -0.49, "optB88-vdW": -0.39, "RPBE": -0.41}}]}, {"dose": "Al(CH3CH(CH2)CH3)3", "sum": "3 Al(CH3CH(CH2)CH3)3(g) → 3 Al* + 9 CH3C(CH2)CH3(g) + 9/2 H2(g)", "steps": [{"step": "Al(CH3CH(CH2)CH3)3(g) → Al(CH3CH(CH2)CH3)3*", "times": "3", "rev-vdW-DF2": [-1.11, 0.0, 4.8, 4.7, 4.7], "r²SCAN+rVV10": [-1.15, 0.0, 4.8, 4.7, 4.7], "optB88-vdW": [-1.21, 0.0, 4.8, 4.7, 4.7], "RPBE": [0.59, 0.59, -8.4, -7.1, -6.1]}, {"step": "Al(CH3CH(CH2)CH3)3* → Al(CH3CH(CH2)CH3)2* + CH3CH(CH2)CH3*", "times": "3", "rev-vdW-DF2": [-0.36, 0.05, 12.3, 12.4, 12.4], "r²SCAN+rVV10": [-0.34, 0.06, 12.2, 12.3, 12.3], "optB88-vdW": [-0.33, 0.07, 12.0, 12.2, 12.2], "RPBE": [-0.72, 0.08, 11.9, 12.0, 12.1], "bonds_at_the_saddle": "Al–C 2.59 Å", "log10_prefactor": 12.8}, {"step": "Al(CH3CH(CH2)CH3)2* → Al(CH3CH(CH2)CH3)* + CH3CH(CH2)CH3*", "times": "3", "note": "Its lowest proposed path had no saddle. Any further barrier is the height of a pose on that path over the lowest one.", "rev-vdW-DF2": [-0.01, 0.01, 12.7, 12.7, 12.8], "r²SCAN+rVV10": [0.01, 0.01, 12.9, 13.0, 13.0], "optB88-vdW": [0.02, 0.04, 12.4, 12.5, 12.6], "RPBE": [-0.1, 0.22, 10.4, 10.8, 11.2], "log10_prefactor": 12.8}, {"step": "Al(CH3CH(CH2)CH3)* → Al* + CH3CH(CH2)CH3*", "times": "3", "rev-vdW-DF2": [0.52, 1.08, 1.5, 3.5, 4.8], "r²SCAN+rVV10": [0.63, 1.25, -0.3, 1.9, 3.6], "optB88-vdW": [0.5, 1.1, 1.3, 3.3, 4.7], "RPBE": [0.52, 1.24, -0.2, 2.1, 3.7], "bonds_at_the_saddle": "Al–C 2.61 Å", "log10_prefactor": 13.0}, {"step": "CH3CH(CH2)CH3* → CH3C(CH2)CH3* + H*", "times": "9", "rev-vdW-DF2": [0.34, 1.0, 3.8, 5.4, 6.6], "r²SCAN+rVV10": [0.34, 1.04, 3.3, 5.0, 6.3], "optB88-vdW": [0.37, 0.99, 3.9, 5.5, 6.7], "RPBE": [0.5, 1.07, 3.0, 4.8, 6.0], "bonds_at_the_saddle": "C–H 1.97 Å", "log10_prefactor": 14.2}, {"step": "CH3C(CH2)CH3* → CH3C(CH2)CH3(g)", "times": "9", "rev-vdW-DF2": [0.53, 0.53, 10.8, 11.6, 12.1], "r²SCAN+rVV10": [0.56, 0.56, 10.5, 11.3, 11.9], "optB88-vdW": [0.58, 0.58, 10.3, 11.1, 11.8], "RPBE": [-0.11, 0.0, 13.0, 13.1, 13.1], "log10_prefactor": 16.2}, {"step": "2 H* → H2*", "times": "9/2", "values": "as above"}, {"step": "H2* → H2(g)", "times": "9/2", "values": "as above"}]}]}, "competing_reactions": {"fastest_steps_of_each_reactant_and_ligand": {"Ti(CH3CH(CH3)O)4*": [{"step": "Ti(CH3CH(CH3)O)4* → Ti(CH3CH(CH3)O)3* + CH3CH(CH3)O*", "values": "as above"}, {"step": "Ti(CH3CH(CH3)O)4* → Ti(CH3CH(CH3)O)3(CH3C(CH3)O)* + H*", "rev-vdW-DF2": [0.53, 1.69, -2.7, 0.1, 2.1], "r²SCAN+rVV10": [0.59, 1.77, -3.6, -0.6, 1.5], "optB88-vdW": [0.54, 1.74, -3.3, -0.3, 1.7], "RPBE": [0.74, 1.8, -3.9, -0.9, 1.3], "bonds_at_the_saddle": "C–H 1.71 Å", "log10_prefactor": 14.9}, {"step": "Ti(CH3CH(CH3)O)4* + H* → Ti(CH3CH(CH3)O)3* + CH3CH(CH3)OH*", "note": "Its top is the highest of several saddles.", "rev-vdW-DF2": [1.03, -6.3, -2.8, -0.2], "r²SCAN+rVV10": [1.07, 2.0, -7.1, -3.4, -0.8], "optB88-vdW": [1.18, 1.98, -6.9, -3.2, -0.6], "RPBE": [0.06, 1.64, -3.3, -0.3, 1.9], "bonds_at_the_saddle": "Ti–O 2.07 Å, O–H 1.29 Å", "log10_prefactor": 14.2}, {"step": "Ti(CH3CH(CH3)O)4* → Ti(CH3CH(CH3)O)4(g)", "rev-vdW-DF2": [3.21, 3.21, -10.1, -4.3, -0.2], "r²SCAN+rVV10": [3.49, 3.49, -13.0, -6.7, -2.3], "optB88-vdW": [3.47, 3.47, -12.9, -6.6, -2.2], "RPBE": [0.32, 0.32, 13.0, 13.1, 13.1], "log10_prefactor": 23.9}], "Al(CH3CH(CH2)CH3)3*": [{"step": "Al(CH3CH(CH2)CH3)3* → Al(CH3CH(CH2)CH3)2* + CH3CH(CH2)CH3*", "values": "as above"}, {"step": "Al(CH3CH(CH2)CH3)3* → Al(CH3CH(CH2)CH3)3(g)", "rev-vdW-DF2": [1.11, 1.11, 8.0, 9.9, 11.2], "r²SCAN+rVV10": [1.15, 1.15, 7.6, 9.6, 10.9], "optB88-vdW": [1.21, 1.21, 7.0, 9.1, 10.5], "RPBE": [-0.59, 0.0, 13.0, 13.1, 13.1], "log10_prefactor": 19.7}], "CH3CH(CH3)O*": [{"step": "CH3CH(CH3)O* → CH3CHCH3* + O*", "rev-vdW-DF2": [-0.67, 0.72, 6.8, 8.0, 8.8], "r²SCAN+rVV10": [-0.62, 0.82, 5.7, 7.1, 8.0], "optB88-vdW": [-0.78, 0.66, 7.4, 8.5, 9.3], "RPBE": [-0.55, 0.93, 4.5, 6.1, 7.2], "bonds_at_the_saddle": "C–O 2.17 Å", "log10_prefactor": 14.3}, {"step": "CH3CH(CH3)O* → CH3C(CH3)O* + H*", "rev-vdW-DF2": [0.95, 1.61, -1.7, 0.9, 2.8], "r²SCAN+rVV10": [1.06, 1.72, -2.9, 0.0, 2.0], "optB88-vdW": [0.92, 1.67, -2.3, 0.5, 2.4], "RPBE": [1.36, 1.72, -2.9, 0.0, 2.0], "bonds_at_the_saddle": "C–H 1.85 Å", "log10_prefactor": 15.1}], "CH3CH(CH2)CH3*": [{"step": "CH3CH(CH2)CH3* → CH3C(CH2)CH3* + H*", "values": "as above"}]}, "the_precursor_alone": {"about": "One dose and purge of the precursor on the clean face at 400 °C, in rev-vdW-DF2's simulation.", "gases_given_off_less_taken_up_per_nm2": {"CH3CHCH2(g)": 15, "H2(g)": 9.3, "Ti(CH3CH(CH3)O)4(g)": -4.2, "CH3CH2CH3(g)": 0.78, "CH3CCH(g)": 0.23}, "left_on_each_nm2": {"O*": 17, "C*": 1.4}, "one_of_its_routes": "1/2 Al3Ti(s) + Ti(CH3CH(CH3)O)4(g) → 3/2 TiAl(s) + 4 CH3CHCH2(g) + 2 H2(g) + 4 O*", "steps": [{"step": "Ti(CH3CH(CH3)O)4(g) → Ti(CH3CH(CH3)O)4*", "values": "as above"}, {"step": "Ti(CH3CH(CH3)O)4* → Ti(CH3CH(CH3)O)3* + CH3CH(CH3)O*", "values": "as above"}, {"step": "Ti(CH3CH(CH3)O)3* → Ti(CH3CH(CH3)O)2* + CH3CH(CH3)O*", "values": "as above"}, {"step": "Ti(CH3CH(CH3)O)2* → Ti(CH3CH(CH3)O)* + CH3CH(CH3)O*", "rev-vdW-DF2": [0.76, 1.13, 0.9, 3.0, 4.4], "r²SCAN+rVV10": [0.72, 1.2, 0.2, 2.4, 4.0], "optB88-vdW": [0.8, 1.14, 0.8, 2.9, 4.4], "RPBE": [0.4, 1.01, 2.2, 4.0, 5.4], "bonds_at_the_saddle": "Ti–O 3.01 Å", "log10_prefactor": 12.9}, {"step": "Ti(CH3CH(CH3)O)* → Ti* + CH3CH(CH3)O*", "values": "as above"}, {"step": "CH3CH(CH3)O* → CH3CHCH3* + O*", "times": "4", "values": "as above"}, {"step": "CH3CHCH3* → CH3CHCH2* + H*", "times": "4", "rev-vdW-DF2": [0.51, 1.26, 1.1, 3.2, 4.7], "r²SCAN+rVV10": [0.53, 1.31, 0.6, 2.8, 4.3], "optB88-vdW": [0.53, 1.33, 0.4, 2.6, 4.2], "RPBE": [0.85, 1.41, -0.5, 1.9, 3.5], "bonds_at_the_saddle": "C–H 1.58 Å", "log10_prefactor": 14.3}, {"step": "CH3CHCH2* → CH3CHCH2(g)", "times": "4", "rev-vdW-DF2": [0.41, 0.41, 13.0, 13.1, 13.1], "r²SCAN+rVV10": [0.43, 0.43, 13.0, 13.1, 13.1], "optB88-vdW": [0.45, 0.45, 13.0, 13.1, 13.1], "RPBE": [-0.38, 0.0, 13.0, 13.1, 13.1], "log10_prefactor": 16.7}, {"step": "2 H* → H2*", "times": "2", "values": "as above"}, {"step": "H2* → H2(g)", "times": "2", "values": "as above"}, {"step": "Ti* → Ti(s)", "values": "as above"}, {"step": "1/2 Al3Ti(s) → 1/2 TiAl(s) + Al*", "reaction_energy_eV": {"rev-vdW-DF2": 0.42, "r²SCAN+rVV10": 0.49, "optB88-vdW": 0.39, "RPBE": 0.41}}, {"step": "Ti(s) + Al* → TiAl(s)", "values": "as above"}]}, "by_thermodynamics": {"about": "Each reactant's most favourable overall reaction by itself or with the film, whatever its rate, among the calculated solids and this network's gases, by rev-vdW-DF2's free energy at 300 °C.", "Ti(CH3CH(CH3)O)4": {"reaction": "11 Al3Ti(s) + Ti(CH3CH(CH3)O)4(g) → 4/3 Al2O3(s) + 12 TiC(s) + 91/3 Al(s) + 14 H2(g)", "electronic energy, and free energy at 200, 300 and 400 °C with each gas at 1 bar, in eV": {"rev-vdW-DF2": [-8.76, -19.24, -20.73, -22.24], "r²SCAN+rVV10": [-8.82, -19.31, -20.8, -22.31], "optB88-vdW": [-9.65, -20.14, -21.63, -23.14], "RPBE": [-2.37, -12.86, -14.35, -15.86]}, "agreement": "The functionals agree on the sign at 300 °C, where they differ by up to 7.28 eV, or 38% of its mean size."}, "Al(CH3CH(CH2)CH3)3": {"reaction": "12 Al3Ti(s) + Al(CH3CH(CH2)CH3)3(g) → 12 TiC(s) + 37 Al(s) + 27/2 H2(g)", "electronic energy, and free energy at 200, 300 and 400 °C with each gas at 1 bar, in eV": {"rev-vdW-DF2": [0.99, -9.72, -11.3, -12.9], "r²SCAN+rVV10": [1.78, -8.93, -10.51, -12.11], "optB88-vdW": [0.88, -9.83, -11.41, -13.01], "RPBE": [5.29, -5.42, -7.0, -8.6]}, "agreement": "The functionals agree on the sign at 300 °C, where they differ by up to 4.41 eV, or 44% of its mean size."}}, "decomposition_in_the_gas": {"method": "Single points in Gaussian bases in our DFT code, on PBE0-D3(BJ) structures, for the single steps that a search with the learned potential OrbMol-v2 found likeliest. Saddles have transition-state theory's rates, and bonds that break without one a ceiling, from rejoining at every collision. The rates are for 10 Pa of the vapour in 100 Pa of N2, and are forward ones alone, so less is lost where the products rejoin. Surfaces, chains and routes of several steps aren't counted, and can be far faster. Against 5 measured rates of silanes' and aluminium alkyls' eliminations at high pressure, the rates were off by a mean factor of 18.1 in ωB97M-V, 19.8 in PBE0-D3(BJ) and 86.0 in r²SCAN-D4. As free-energy barriers, in ωB97M-V, 8 differences between them of over 0.2 eV (0.68 on average) were 29% off, and 100% had the right sign. So ωB97M-V missed our pass mark (tenfold, with differences under 50% off and 85% right in sign). No transition metal's rate was checked, nor the slowing at low pressure. These rates aren't in the simulation.", "Ti(CH3CH(CH3)O)4": {"fastest_at_400_°C": "Ti(CH3CH(CH3)O)4 → TiH(CH3CH(CH3)O)3 + CH3C(CH3)O", "log10 of the calculated channels' forward rate per second at 200, 300 and 400 °C": {"ωB97M-V": [-7.2, -3.5, -0.9], "PBE0-D3(BJ)": [-8.4, -4.5, -1.8], "r²SCAN-D4": [-7.6, -3.8, -1.2], "ωB97M(2)": [-7.8, -4.0, -1.3]}}, "Al(CH3CH(CH2)CH3)3": {"fastest_at_400_°C": "Al(CH3CH(CH2)CH3)3 → AlH(CH3CH(CH2)CH3)2 + CH3C(CH2)CH3", "doubts": ["Some of these results are doubtful; see the notes after them."], "log10 of the calculated channels' forward rate per second at 200, 300 and 400 °C": {"ωB97M-V": [1.4, 3.6, 5.1], "PBE0-D3(BJ)": [2.2, 4.3, 5.7], "r²SCAN-D4": [3.6, 5.4, 6.4], "ωB97M(2)": [1.1, 3.3, 4.9], "CCSD(T)": [1.1, 3.3, 4.9]}, "notes_on_the_results": {"doubts": ["This molecule is one of the check's. At 140 °C and high pressure, ωB97M-V's rate for single molecules is 280 times too fast."]}}}}, "simulated_growth": {"about": "Simulated every 25 °C. Growth is the metal's atoms a nm² in the last cycle, and counts from 0.15. It's unlimited, as in chemical vapour deposition, if it's over 30 or if a dose of the precursor by itself still deposits over a quarter as much after 200 to 1,900 s of it, on the shared steps, which lack any traps or routes that this cycle's add. That deposit may then still be changing, by tenfold or more. What one reactant deposits otherwise is named at about that share, and etching is a net loss of the metal. Such rates assume an endless supply of gas. Self-limited growth needn't be saturated, since the cycle may clear the residues that stop a reactant by itself. A window is where growth is self-limited, the metal's share of the deposit is within 9 at.% of the film's, the precursor doesn't go on depositing with its residues, and no foreign solid is named. One is named only if it's favoured at the end of every dose (in unlimited growth, of the precursor's), among the elements and the incomplete set of compounds, nearly all binary, that were calculated. The face also has to hold over one atom a nm² of each of its foreign elements, even if only in whole ligands, so a solid may be favoured within a window too. Of several, the one that gains most for each of its atoms is named, though another may be more stable. All four functionals put every checked deposition from a halide, a carbonyl or RuO4 too far uphill, by about half of its enthalpy's mean size, so a lack of growth, or etching, may be false even where they agree.", "doubt": "The precursor's carbon has no sink in the model's main runs, so any that stays shuts the face, and limits the growth by assumption. A lack of deposition by the precursor alone, or a window's upper end, is therefore no sign that it's stable. In the other limit, if its carbon can also become graphite with no barrier, which may be too easy, the precursor alone still stops up to 650 °C in rev-vdW-DF2. Other residues, or fragments that don't reach bare C, can still shut the face, so that is no sign of stability either. Near or below the simulated amounts of O*, DFT's layers rebuild the face or react, so their saturation is unsure, and a real face may go on reacting.", "rev-vdW-DF2": {"outcomes": {"50 to 75 °C": "no growth of Al3Ti, with solid TiC favoured", "100 to 250 °C": "no growth of Al3Ti, with solid C favoured; the co-reactant by itself, from the clean face, goes on depositing its own metal", "275 to 300 °C": "the cycles deposit an excess of the co-reactant's metal, with solid C favoured; the co-reactant by itself, from the clean face, goes on depositing its own metal", "325 to 650 °C": "the cycles deposit an excess of the co-reactant's metal, with solid Al2O3 favoured; the co-reactant by itself, from the clean face, goes on depositing its own metal"}, "°C": [100, 150, 200, 250, 300, 350, 400], "Ti in a cycle": [0.029, 0, 0, 0, 0, 0, 0], "Al in a cycle": [0.47, 0.054, 0.09, 0.94, 11, 53, 170], "Ti from the precursor alone, with no sink for its carbon": [0, 0, 0, 0, 0, 0, 0], "Ti from the precursor alone, if its residues can form solids, and its carbon graphite, with no barrier": [0, 0.016, 0.011, 0.0085, 0.0091, 0.009, 0.008], "atoms from Al(CH3CH(CH2)CH3)3 alone, in one dose after a long exposure of the clean face": [1.0, 46, 700, 4500, 18000, 48000, 100000], "still_changing_in_the_last_cycle": "125 to 150, 225 and 300 to 525 °C", "earlier_cycles_that_did_grow_where_the_last_doesn't,_if_ten_or_more": {"125 °C": 23}, "C left in broken ligands by its first dose": [3.2, 1.6, 0.22, 0.18, 0.49, 0.95, 1.5], "at_250_°C_where_the_cycles_give_no_growth": {"left_on_each_nm2": {"O*": 19, "Al*": 8.6, "Al(CH3CH(CH2)CH3)*": 3.1, "C*": 0.24}, "most_limiting_step": "The face is still slowly filling with O, of which the doses remove less than they bring."}}, "r²SCAN+rVV10": {"outcomes": {"50 to 125 °C": "no growth of Al3Ti, with solid TiC favoured", "150 to 275 °C": "no growth of Al3Ti, with solid C favoured; the co-reactant by itself, from the clean face, goes on depositing its own metal", "300 to 325 °C": "the cycles deposit an excess of the co-reactant's metal, with solid C favoured; the co-reactant by itself, from the clean face, goes on depositing its own metal", "350 to 650 °C": "the cycles deposit an excess of the co-reactant's metal, with solid Al2O3 favoured; the co-reactant by itself, from the clean face, goes on depositing its own metal"}, "°C": [100, 150, 200, 250, 300, 350, 400], "Ti in a cycle": [0, 0.0068, 0, 0, 0, 0, 0], "Al in a cycle": [0, 0.0067, 0.0087, 0.076, 1.1, 8.6, 33], "Ti from the precursor alone, with no sink for its carbon": [0, 0.029, 0, 0, 0, 0, 0], "Ti from the precursor alone, if its residues can form solids, and its carbon graphite, with no barrier": [0, 0.014, 0, 0, 0.0054, 0.0053, 0.0054], "atoms from Al(CH3CH(CH2)CH3)3 alone, in one dose after a long exposure of the clean face": [0, 0.48, 16, 250, 2000, 9600, 27000], "still_changing_in_the_last_cycle": "150 to 175 and 350 to 650 °C", "earlier_cycles_that_did_grow_where_the_last_doesn't,_if_ten_or_more": {"150 °C": 25}, "C left in broken ligands by its first dose": [3.4, 1.1, 0.31, 0.18, 0.27, 0.59, 1.1], "at_275_°C_where_the_cycles_give_no_growth": {"left_on_each_nm2": {"O*": 19, "Al*": 4.6, "Al(CH3CH(CH2)CH3)*": 3.2, "C*": 0.2}, "most_limiting_step": "Ti(CH3CH(CH3)O)4* → Ti(CH3CH(CH3)O)3* + CH3CH(CH3)O*, in the dose and purge of Ti(CH3CH(CH3)O)4. Its barrier on the bare face is 0.86 eV. Made ten times faster both ways, it raises the growth a few cycles later from 0.00033 to 0.002, the most of 3 tried that pile up no residue. Over the last 20 of 200 more cycles the mean growth is 0.00039 with that haste, and 0.00022 without."}}, "optB88-vdW": {"outcomes": {"50 to 75 °C": "no growth of Al3Ti, with solid TiC favoured", "100 °C": "no growth of Al3Ti, with solid TiC favoured; the co-reactant by itself, from the clean face, goes on depositing its own metal", "125 to 150 °C": "no growth of Al3Ti, with solid Al2O3 favoured; the co-reactant by itself, from the clean face, goes on depositing its own metal", "175 °C": "no growth of Al3Ti, with solid C favoured; the co-reactant by itself, from the clean face, goes on depositing its own metal", "200 to 275 °C": "no growth of Al3Ti, with solid Al2O3 favoured; the co-reactant by itself, from the clean face, goes on depositing its own metal", "300 to 650 °C": "the cycles deposit an excess of the co-reactant's metal, with solid Al2O3 favoured; the co-reactant by itself, from the clean face, goes on depositing its own metal"}, "°C": [100, 150, 200, 250, 300, 350, 400], "Ti in a cycle": [0.03, 0, 0, 0, 0, 0, 0], "Al in a cycle": [0.095, 0.05, 0.015, 0.24, 2.4, 30, 120], "Ti from the precursor alone, with no sink for its carbon": [0, 0, 0, 0, 0, 0, 0], "Ti from the precursor alone, if its residues can form solids, and its carbon graphite, with no barrier": [0, 0.019, 0.006, 0, 0, 0, 0], "atoms from Al(CH3CH(CH2)CH3)3 alone, in one dose after a long exposure of the clean face": [0.57, 28, 570, 5000, 23000, 70000, 150000], "still_changing_in_the_last_cycle": "125 to 150, 250 and 350 to 575 °C", "earlier_cycles_that_did_grow_where_the_last_doesn't,_if_ten_or_more": {"125 °C": 23, "150 °C": 11}, "C left in broken ligands by its first dose": [4.6, 4.6, 0.1, 0.03, 0.1, 0.27, 0.55], "at_275_°C_where_the_cycles_give_no_growth": {"left_on_each_nm2": {"O*": 19, "Al*": 13, "Al(CH3CH(CH2)CH3)*": 2.7, "C*": 0.096}, "most_limiting_step": "The face is still slowly filling with C and O, of which the doses remove less than they bring."}}, "RPBE": {"outcomes": {"50 to 650 °C": "no growth of Al3Ti"}, "°C": [100, 150, 200, 250, 300, 350, 400], "Ti in a cycle": [0, 0, 0, 0, 0, 0, 0], "Al in a cycle": [0, 0, 0, 0, 0, 0, 0], "Ti from the precursor alone, with no sink for its carbon": [0, 0, 0, 0, 0, 0, 0], "Ti from the precursor alone, if its residues can form solids, and its carbon graphite, with no barrier": [0, 0, 0, 0, 0, 0, 0], "C left in broken ligands by its first dose": [0, 0, 0, 0, 0, 0, 0], "at_400_°C_where_the_cycles_give_no_growth": {"left_on_each_nm2": {"Al*": 0.35}, "most_limiting_step": "Ti(CH3CH(CH3)O)4* → Ti(CH3CH(CH3)O)3* + CH3CH(CH3)O*, in the dose and purge of Ti(CH3CH(CH3)O)4. Its barrier on the bare face is 0.60 eV. Made ten times faster both ways, it raises the growth a few cycles later from 9.7e-08 to 9.7e-07, the most of 22 tried that pile up no residue. Over the last 20 of 200 more cycles the mean growth is 9.7e-07 with that haste, and 9.7e-08 without."}}, "rev-vdW-DF2, if every adsorbate crowds every other": {"50 to 100 °C": "no growth of Al3Ti, with solid TiC favoured", "125 °C": "no growth of Al3Ti, with solid Al2O3 favoured", "150 to 550 °C": "no growth of Al3Ti, with solid Al2O3 favoured; the co-reactant by itself, from the clean face, goes on depositing its own metal", "575 to 650 °C": "the cycles deposit an excess of the co-reactant's metal, with solid Al2O3 favoured; the co-reactant by itself, from the clean face, goes on depositing its own metal"}}, "one_simulated_cycle": {"about": "Cycle 100 of rev-vdW-DF2's simulation at 400 °C, on each nm². Only the largest amounts are given.", "doses": [{"dose": "Ti(CH3CH(CH3)O)4", "gases_given_off_less_taken_up": {"CH3C(CH2)CH3(g)": 0.24, "H2(g)": 0.12}, "left_after_its_purge": {"O*": 19, "Al*": 9.4, "Al(CH3CH(CH2)CH3)*": 0.2}, "change_in_solids": {"Al(s)": 0.29}}, {"dose": "Al(CH3CH(CH2)CH3)3", "gases_given_off_less_taken_up": {"CH3C(CH2)CH3(g)": 520, "H2(g)": 260, "Al(CH3CH(CH2)CH3)3(g)": -170, "CH3CH(CH3)CH3(g)": 0.0071}, "left_after_its_purge": {"O*": 19, "Al*": 9.4, "Al(CH3CH(CH2)CH3)*": 0.44}, "change_in_solids": {"Al(s)": 170}}], "atoms_still_piling_up_in_each_cycle": {"H": 0.013, "C": 0.0057}}, "simulated_window_up_to_400_°C": {"rev-vdW-DF2": "none", "r²SCAN+rVV10": "none", "optB88-vdW": "none", "RPBE": "none", "agreement": "No functional has one.", "rev-vdW-DF2, if every adsorbate crowds every other": "none"}}